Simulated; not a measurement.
{"formula": "Sc3Pt3CuGe2", "space_group": "P-62m", "property": "optical response and colour of a metal", "method": {"name": "r²SCAN", "program": "dft", "known_error": "In our tests on 21 metals, its reflectance near 633 nm missed the measured one by 4 percentage points in the median, but by 19 to 28 in copper, TiN and AuAl₂, and in an earlier test by 38 in VN."}, "notes": ["The spectrum is that of independent particles, without local fields or spin–orbit coupling. The free electrons' damping isn't calculated, but taken as 0.1 eV. The transitions between bands are smeared by 0.1 eV, and their lifetimes, which would smooth peaks and dips, are left out.", "A reflectance is a flat surface's at normal incidence, and the colour is that of its mirror reflection in daylight. They and ε are means over polarisations. The film is free-standing and has that mean ε, and the sunlight is AM1.5G. The sphere is far smaller than the wavelength, and a value for a range is a mean over photon energy. The dip is the lowest clear local minimum from 390 to 750 nm, and its place is only rough.", "The lowest plasmon is taken as the first energy at which ε₁ rises through zero with an ε₂ under 2, or under 5 if that zero is sharp. The strongest peak of energy loss can lie far higher. Over 8 eV ε₁ often grazes zero, so the plasmon can be many eV wide, and another zero could have counted. Its energy hasn't been tested against measurement."], "structure": {"cell": {"a": 6.597, "c": 3.97}, "sites": [["Sc", "3f", 0.4062, 0, 0], ["Pt", "3g", 0.7547, 0, 0.5], ["Cu", "1a", 0, 0, 0], ["Ge", "2d", "1/3", "2/3", 0.5]], "relaxed_in": "r²SCAN", "starting_structure": "a guess, made by putting other elements into another crystal's structure, and relaxing or resizing it with learned potentials"}, "values": {"unscreened_plasma_energy_of_free_electrons_eV": 3.88, "least_unscreened_plasma_energy_over_polarisations_eV": 2.65, "polarisation_of_plasmon_and_onset": "along c", "lowest_plasmon_eV": 12.85, "interband_onset_eV": null, "reflectance_percent": {"450 nm": 46, "550 nm": 46, "633 nm": 43, "650 nm": 44}, "permittivity_at_633_nm": {"ε1": 4.5, "ε2": 13}, "dip_in_reflectance": {"wavelength_nm": 620, "reflectance_percent": 43}, "interband_ε2": {"0.5 eV": 30, "0.75 eV": 34, "1 eV": 37, "1.25 eV": 22, "1.5 eV": 18, "2 eV": 13, "3 eV": 15, "5 eV": 8.3}, "colour_CIELAB": {"L*": 73, "a*": -3, "b*": -1, "C*": 3}, "sunlight_absorbed_by_an_opaque_piece_percent": 45, "daylight_through_a_10_nm_film_percent": 29, "width_of_hyperbolic_range_eV": 0.0, "absorption_of_a_small_sphere_in_water_um2_per_um3": {"400 to 700 nm": 15, "700 to 1350 nm": 6.5}, "mean_interband_ε2_from_800_to_2500_nm": 29}, "ground_state": {"method": "r²SCAN", "program": "dft", "energy_above_hull_meV_per_atom": 22, "magnetic_order": "none"}, "notes_on_the_results": {"notes": ["The free electrons' plasma energy is 3.88 eV (2.6 across c and 5.6 along c). The plasmon is given for light polarised along c, where the crystal conducts best. That polarisation's ε₁ first rises through zero at 2.04 eV, but with an ε₂ of 12 that is too damped to count as a plasmon. The lowest zero that is sharp, or has little loss, is the plasmon at 12.85 eV.", "Up to 8 eV, the mean ε₂ of the transitions between bands has local peaks of 38 at 0.9 eV and 17 at 2.6 eV. For light polarised along c, the ε₂ of the transitions between bands is already over 1 at 0.3 eV, the lowest energy that is looked at, so no onset is given. A clear window, in which it stays under 1 just above the plasmon, is looked for only where the plasmon lies under 5 eV.", "At 633 nm, by axis, ε is 7.2 + 14i across c and −0.74 + 11i along c. Depending on the polarisation, it reflects 42% across c and 45% along c, a contrast of 3 points.", "The absorption of a small sphere of it in water has no strong, clear peak between 0.5 and 5 eV, but rises to 59 μm² per μm³ by 5 eV. The sphere's plasmon needs ε₁ near −3.5 and a small ε₂.", "From 3.41 eV to 4.57 eV, ε₁ is negative for one polarisation and positive for another, and that is the widest of several such stretches. But to count as hyperbolic it has to be larger in size than ε₂ in both, and no such range is 0.05 eV wide. Within that stretch it comes nearest at 4.00 eV, where ε is −1.4 + 12i across c and 2.4 + 11i along c."]}, "run_times": {"this_property": ["r²SCAN single point with independent-particle optics (9 atoms, 539 k-points, 145 bands, k·p interpolation between the k-points): 1.9 min on 4 vCPUs (AMD EPYC)."]}}